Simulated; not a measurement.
{"formula": "Na2HgGeS4", "space_group": "I-4", "property": "Bader charges", "method": {"name": "r²SCAN+rVV10, with Bader's analysis of the density", "program": "our DFT code", "known_error": "In our tests on over 100 crystals, our DFT code's and VASP's mean charges of an element differed by 0.01 e in the median, and by about 0.3 e at most, in perchlorates, where our DFT code's match a calculation with all the electrons."}, "notes": ["A Bader charge is not an oxidation state: in a salt it's usually smaller, and in an alloy it also counts how the atoms share the space.", "Our own script averages the atoms' charges, and gives any maximum of the density on a bond between two like atoms of a non-metal or metalloid to those atoms.", "The values leave out spin–orbit coupling.", "The remaining notes are on the crystal's structure and ground state.", "The gap in r²SCAN+rVV10 is typically 20 to 30% too narrow, by our tests."], "values": {"mean_charges_e": {"Na": 0.86, "Hg": 0.58, "Ge": 1.46, "S": -0.94}, "mean_basin_volumes_Å3": {"Na": 10.5, "Hg": 24.9, "Ge": 13.0, "S": 34.2}}, "structure": {"cell": {"a": 6.429, "c": 9.467}, "sites": [["Na", "2a", 0, 0, 0], ["Na", "2c", 0, 0.5, 0.25], ["Hg", "2b", 0, 0, 0.5], ["Ge", "2d", 0, 0.5, 0.75], ["S", "8g", 0.2008, 0.2819, 0.6304]], "relaxed_in": "r²SCAN+rVV10", "starting_structure": "a calculated one, made by putting other elements into a structure from the Materials Project or the Crystallography Open Database and relaxing it with the learned potential PET-OMat"}, "ground_state": {"method": "r²SCAN+rVV10", "program": "our DFT code", "energy_above_hull_meV_per_atom": 31, "magnetic_order": "none"}, "notes_on_the_results": {"notes": ["The remaining notes are on the crystal's structure and ground state.", "The crystal's relaxation began in space group C2 with 8 atoms in the primitive cell, and ended within 0.03 Å of the higher symmetry of space group I-4."]}, "run_times": {"this_property": ["Our DFT code, r²SCAN+rVV10 single point with Bader charges (8 atoms, 192 k-points): 28 s on 4 vCPUs (Intel Xeon)."]}}